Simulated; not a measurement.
{"formula": "Na3AsOS3", "space_group": "Cmc2_1", "property": "refractive index and optical absorption", "method": {"name": "r²SCAN by independent particles, moved to HSE06's gap, without excitons, local fields, phonons or spin–orbit coupling", "program": "dft", "known_error": "In our tests on 54 crystals with direct gaps over 1.2 eV, it missed the refractive index measured below the gap by 3% on average, while Abbe numbers were about a quarter too high, and absorption near the edge was often only half the measured."}, "notes": ["Local fields, which are strong in a molecule or a molecular ion, would lower the index most along its bonds, and can halve the birefringence.", "The onsets share the error of HSE06's gap. In our tests on 150 semiconductors to which it gave 1 to 4 eV, HSE06 missed the measured gap by 0.3 eV on average, and was up to about 1 eV too narrow in ionic ones.", "The remaining notes are on the crystal's structure and ground state.", "The gap in r²SCAN is typically 20 to 30% too narrow, by our tests."], "values": {"refractive_index_at_long_wavelengths": 1.93, "electronic_permittivity": 3.74, "refractive_index_at_589_nm": 2.0, "refractive_index_at_589_nm_by_polarisation": {"along a": 2.08, "along b": 2.04, "along c": 1.87}, "birefringence_at_long_wavelengths": 0.176, "birefringence_at_589_nm": 0.211, "abbe_number": 19, "onset_of_direct_absorption_at_1_per_μm_eV": 3.67, "onset_above_band_gap_eV": 0.26, "onset_of_direct_absorption_at_10_per_μm_eV": 4.03, "direct_absorption_at_589_nm_per_μm": 0, "efficiency_of_an_ideal_solar_cell_0.5_μm_thick_by_direct_absorption_percent": 0.7}, "structure": {"cell": {"a": 9.67, "b": 11.794, "c": 5.96}, "sites": [["Na", "4a", 0, 0.1319, 0], ["Na", "8b", 0.2031, 0.3826, 0.0469], ["As", "4a", 0, 0.2963, 0.4419], ["O", "4a", 0, 0.3062, 0.159], ["S", "4a", 0, 0.1151, 0.525], ["S", "8b", 0.1887, 0.3715, 0.5671]], "relaxed_in": "r²SCAN", "starting_structure": "a calculated one from the Open Quantum Materials Database"}, "ground_state": {"method": "r²SCAN", "program": "dft", "energy_above_hull_meV_per_atom": 11, "magnetic_order": "none"}, "notes_on_the_results": {"notes": ["Every transition is moved up by 0.73 eV, which makes the least direct gap 3.40 eV, as in HSE06. That is also its band gap.", "The transition across r²SCAN's least direct gap, at Γ, is forbidden or nearly so: its Kane energy 2|p|²/m is under 0.01 eV. The first transition at that point whose mean Kane energy is 1 eV or more lies 0.25 eV higher.", "Some polarisation reaches 1 per μm at 3.65 eV, and at 3.88 eV all of them do, a spread of 0.23 eV. By axis, it is first reached at 3.65 eV along a, 3.66 eV along b and 3.88 eV along c.", "Up to 10 eV, the mean ε₂, smoothed by 0.1 eV, has peaks of 1.8 at 4.4 eV, 5.4 at 6.9 eV and 7.1 at 8.1 eV."]}, "run_times": {"this_property": ["HSE06 single point with band energies (16 atoms, 36 k-points, bands at 5 k-points): 39 s on 16 vCPUs (Intel Xeon).", "r²SCAN single point with independent-particle optics (16 atoms, 54 k-points, 131 bands, k·p interpolation between the k-points): 92 s on 4 vCPUs (Intel Xeon).", "r²SCAN single point with independent-particle optics (16 atoms, 54 k-points, 1 k-point for the optics, 30 empty bands): 40 s on 4 vCPUs (Intel Xeon).", "Together these used 19 vCPU-minutes."]}}